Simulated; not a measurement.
{"formula": "CsLiTiF6", "space_group": "Pbcn", "property": "Bader charges", "method": {"name": "r²SCAN, with Bader's analysis of the density", "program": "our DFT code", "known_error": "In our tests on over 100 crystals, our DFT code's and VASP's mean charges of an element differed by 0.01 e in the median, and by about 0.3 e at most, in perchlorates, where our DFT code's match a calculation with all the electrons."}, "notes": ["A Bader charge is not an oxidation state: in a salt it's usually smaller, and in an alloy it also counts how the atoms share the space.", "Our own script averages the atoms' charges, and gives any maximum of the density on a bond between two like atoms of a non-metal or metalloid to those atoms.", "The remaining notes are on the crystal's structure and ground state.", "The gap of a halide in r²SCAN is typically 25 to 35% too narrow, by our tests."], "values": {"mean_charges_e": {"Cs": 0.95, "Li": 0.92, "Ti": 2.54, "F": -0.74}, "mean_basin_volumes_Å3": {"Cs": 34.7, "Li": 3.1, "Ti": 6.5, "F": 15.9}}, "structure": {"cell": {"a": 9.207, "b": 11.963, "c": 10.184}, "sites": [["Cs", "4c", 0, 0.1263, 0.25], ["Cs", "4c", 0, 0.696, 0.25], ["Li", "8d", 0.1818, 0.388, 0.0746], ["Ti", "8d", 0.2242, 0.3926, 0.4301], ["F", "8d", 0.0207, 0.3728, 0.4376], ["F", "8d", 0.0764, 0.0984, 0.9197], ["F", "8d", 0.206, 0.4578, 0.8832], ["F", "8d", 0.2177, 0.3427, 0.2551], ["F", "8d", 0.2237, 0.4517, 0.6021], ["F", "8d", 0.2427, 0.248, 0.5005]], "relaxed_in": "r²SCAN", "starting_structure": "a measured one from the Crystallography Open Database"}, "ground_state": {"method": "r²SCAN", "program": "our DFT code", "energy_above_hull_meV_per_atom": 0, "magnetic_order": "none"}, "run_times": {"this_property": ["Our DFT code, r²SCAN single point with Bader charges (72 atoms, 36 k-points): 53 s on 16 vCPUs (Intel Xeon)."]}}